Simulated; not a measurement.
{"title": "Selective deposition: Ru(tmm)(CO)₃ [tricarbonyl(trimethylenemethane)ruthenium] on a layer of the inhibitor nPrCOOH [butanoic acid] on amorphous Si₃N₄ with 4.3 NH₂ and 4.3 NH per nm²", "layer": {"each_molecule_binds_by": "nPrCOOH + NH₂* → C₄H₇O₂* + NH₃", "molecules_in_the_full_cell": 5, "molecules_per_nm2": 4.3, "note": "The layer is taken as given here, whether or not it would form and last at a process's temperature."}, "notation": "A star marks what is bound to the surface, and an inhibitor's group is written as its formula in square brackets.", "series": [{"series": "Selective deposition: Ru(tmm)(CO)₃ [tricarbonyl(trimethylenemethane)ruthenium] on a layer of nPrCOOH [butanoic acid] on each surface", "what_changes": "the surface"}, {"series": "Selective deposition: each precursor on a layer of nPrCOOH [butanoic acid] on amorphous Si₃N₄ with 4.3 NH₂ and 4.3 NH per nm²", "what_changes": "the precursor"}, {"series": "Selective deposition: Ru(tmm)(CO)₃ [tricarbonyl(trimethylenemethane)ruthenium] on a layer of each inhibitor on amorphous Si₃N₄ with 4.3 NH₂ and 4.3 NH per nm²", "what_changes": "the inhibitor"}], "method": {"slab": "The slab was cut from a glass that learned NEP potentials quenched from the melt, and that r²SCAN+rVV10 relaxed to zero stress. Its lower part is held, and the cut bonds there are capped with H. The learned PET-MAD-S 1.6 annealed both the glass and the slab's top, and r²SCAN+rVV10 then chose among several forms. Learned potentials proposed the layer's packing. For this record DFT relaxed all but the 39 held atoms of the slab's 155 (Si₃₁C₂₀H₅₃N₄₁O₁₀), in a periodic cell of 10.73 by 10.87 Å at 87° (1.16 nm²) that is 30 Å high. Those atoms and that height are the full layer's.", "dft": "Plane-wave PAW DFT, with a cutoff of 540 eV (around which the plane waves fade out), the Γ point alone, Gaussian smearing of 0.01 eV and a dipole correction. Each gas is one molecule in a box, at the same cutoff. Structures were converged on r²SCAN+rVV10's own forces, to 0.05 eV/Å, or at worst 0.1, unless a doubt says otherwise, by our optimiser, in which a learned potential only chooses the next point. Each energy is then a single point with a search for lower electronic states, magnetic ones included. The values in HSE06-D3(BJ), optB88-vdW, rev-vdW-DF2 and ωB97M-V are such single points on r²SCAN+rVV10's structures, and not those methods' own minima or saddles.", "search": "The structures were proposed by the potential PET-MAD (PET-MAD-S 1.6, learned from r²SCAN without spin), with D3(BJ) added. For binding, the whole precursor was dropped on the layer from up to 32 starts, and the lowest were briefly annealed with the layer. A reaction's own start counts as bound too, unless the potential's way in to it has a hump that would hinder it. A lower start behind such a hump is noted, or listed as a reaction if it binds by over 1.8 eV. Each search's energies count from the lowest, in DFT, of a few forms of the layer alone, among them any lower one that it had itself made. These reactions were searched, unless a note says otherwise: the sort that is fastest on the clean face and up to two others, at the roomiest places that the layer leaves, and the likeliest of a few sorts of attack on the inhibitor. For each, the precursor was lowered into the layer from up to 32 starts, held with its bonds half made, and annealed. The lowest structures were climbed to saddles, or scanned along those bonds. Where the top was low, the precursor was also drawn back out by stages, to look for a higher point on its way in. DFT then converged the best path's top and its products, but didn't follow the path between them. A saddle has a negative curvature in DFT along the reacting bonds, and may have soft unstable motions besides. Where none was reached, the top is a structure that springs held, without the springs' energy, which can lie above or below the true saddle. Where the way in has a top too, the values are for the one whose free energy at 500 K is estimated to be higher, and each rate takes whichever is higher by its own method and temperature. A second learned potential also annealed some of the best structures, and its structure is used where DFT found that clearly lower. A lower pose or path, or another reaction altogether, may exist.", "warnings": "The optimiser's points go through the program's interface for dynamics, which can warn of a trajectory's energy whenever the search jumps to an unrelated structure. A real change of electronic state at a given structure shows against its single point, and is then listed as a doubt.", "states": "All of these are r²SCAN+rVV10's, unless a key names another method. An atom's number is its place in the cell, and a bonded neighbour is any atom within about 1.3 times the sum of the covalent radii, which at a saddle can be a mere contact. Energies count from the surface before the step, with any arriving gas far away. A slab's gap and edges are those of the whole thin slab at its k-points, surface states and underside included, so they aren't the material's own. The dipole is the whole cell's, and is positive where its positive end is on top. The room above a site is the mean distance to the inhibitors' nearest heavy atom from points 1.5, 3 and 4.5 Å above it, each counted up to 6 Å. Positions are those of the precursor and the atoms that hold it, with the vacuum along +z.", "rates": "Rates are by transition-state theory, from each named method's energies on r²SCAN+rVV10's structures, with a value for each temperature. The spread is the range of the methods' logarithms. rev-vdW-DF2 and optB88-vdW are close kin, so their agreement shows little. Gases are ideal, with their translation, rigid rotation, symmetry number and spin. Estimated vibrations come from a rule of ours, which turns a gas's rigid motions into soft vibrations and is fitted to calculated ones, so their prefactors are only typical ones. On 919 calculated states, most of them outside that fit, it misses the free energy's thermal part by 12% on average (about 13-fold in a rate at 280 °C), and by far more with bulky ligands, so it's shifted to match a like calculated state where there is one. For a bulky precursor that is bonded or reacting on an insulator's layer, that shift instead comes from fits of ours to how tightly its structure is held, made on about 4,000 calculated states. With each face left out in turn, they miss those states' thermal part by 5% on average (about threefold in a rate at 250 °C). They're less sure in the most crowded states, and at a top that is no saddle. Every site is taken to cover 0.2 nm², to match the calculated one, to ignore its neighbours and to trap each molecule that strikes it while it's empty. Desorption follows from that by detailed balance. “At once” marks a constant over kT/h, about 10¹³ s⁻¹, where this theory fails and no spread is given. A reaction's rate is how fast an unreacted site is converted for good, if that were its only reaction. A product can fall back until its by-product leaves, or until a further step uses it up, which is assumed to take a second. Only the time that a site spends unreacted is counted, so a rate can exceed that step's. The rate includes the wait for a molecule, so it can't exceed the collisions, and methods that all reach that limit may still differ on the barrier. Tunnelling, other conformers and a weakly bound molecule's free gliding are left out, so the spread isn't the whole error. These are single steps on an ideal face, and not rates of growth."}, "known_errors": ["This method's transition states missed our check against measurements: r²SCAN+rVV10 put 18 of 19, mostly of small molecules on silicon and metals, lower against the gas than experiments do, and was off by 0.38 eV on average (76% of their mean size, or 3.7 decades in a rate at 250 °C), and rev-vdW-DF2 by 0.30 eV (59%). A second check judged r²SCAN+rVV10's mean errors by pass marks that we fixed beforehand. Its measurements are mostly of small molecules, and its desorptions mostly of weakly bound ones, near 200 K. The 55 free-energy barriers to desorption from metals were 22% off, mostly too high, which passes, but is no better than guessing one value for all (rev-vdW-DF2 was 30% off, mostly too low, and misses). Without Au and Ag r²SCAN+rVV10's error is 32%, which would miss. The 31 on bare oxides and graphite were 18% off, which passes (rev-vdW-DF2 was 29% off, and misses). The 20 prefactors of desorption were 1.5 decades off, mostly too high, which only just passes, but is no better than guessing one value for all. The 16 free-energy barriers to a first reaction on metals were 26% off, mostly too low, which misses (rev-vdW-DF2 was 26% off, mostly too low, and misses). The 14 free-energy barriers to a layer's decomposition on metals were 51% off, mostly too high, which misses, and is no better than guessing one value for all (rev-vdW-DF2 was 50% off, and misses). The worst was four times too high, in a perfect layer that left its fragments no free site, and 3 more layers gave no value. The 10 chances that a precursor reacts at a collision were 4.2 decades off, too high in 8, which misses, and is no better than guessing one value for all (rev-vdW-DF2 was 4.0 decades off, too high in 8, and misses). About half of those references are our estimates from the dose that saturates a face, whereas the calculation is for its best site. The 12 chances that H₂ or CH₄ reacts at a collision with a metal were 1.6 decades off, too high in 12, which passes (rev-vdW-DF2 was 1.0 decades off, too high in 10, and passes). The 43 full layers' densities were 27% off, which misses. On metals the outcome was right for 42 of 43 molecules that react on heating, and 18 of 27 that leave whole, which misses. Another 5 of its slowest cases hadn't ended. No rate was checked for a precursor of Mo, Ru or Hf, on a native oxide, or for any precursor on a layer.", "The layer is one packing in a small periodic cell, on an ideal slab, and a missing molecule repeats in every cell. A real layer has a range of gaps, and boundaries and dirt, and can spread aside to make room. A co-reactant can also change it, as by hydrolysing a silane's remaining ligands. So these numbers don't say whether a real film grows. No barrier in a layer has been checked against a measurement.", "Forty cases on layers were searched again, from another seed and with twice the effort. In r²SCAN+rVV10, 76 bound states moved by 0.06 eV on average (5% of the binding), and three were lower by 0.2 to 0.9 eV. 126 reactions' tops moved by 0.15 eV (13% of their mean distance from the gas's level): 12 were lower by 0.2 to 1.3 eV, and 14 higher by 0.2 to 1.0. So the fastest rate at 250 °C moved over a hundredfold on 17 of 75 faces. Both searches share their potentials and their rules for sites, and can miss the same path.", "Outside the rates, energies are electronic ones, extrapolated to no smearing, with no zero-point, thermal or entropy terms and no spin–orbit coupling. They hold for this slab and coverage, and the slab's size wasn't varied for this case.", "These are calculated steps on ideal slabs, and no forecast of whether or where a film grows, even where the methods agree. A rule that we built on such steps called 22 of 50 published cases of selective deposition rightly (44%), where always saying “no selectivity” gets 25.", "The Si₃N₄ slab isn't in its lowest form. The values here count from the slab as it was prepared, unless they say otherwise."], "doubts": ["This is one patch of 1.2 nm² of one glass, whose sites differ from each other and from other patches'. Its top has tetrahedra that share an edge, which may be unusually reactive."], "on_the_full_layer": {"the_layer_alone": {"room_above_the_roomiest_site_Å": 2.7, "gap_eV": {"r²SCAN+rVV10": 3.95, "HSE06-D3(BJ)": 4.95}, "band_edges_from_the_vacuum_eV": {"r²SCAN+rVV10": {"highest_filled": -5.12, "lowest_empty": -1.17}, "HSE06-D3(BJ)": {"highest_filled": -5.76, "lowest_empty": -0.81}}, "dipole_e_Å": 0.1}, "binding": {"value": {"quantity": "adsorption energy of the whole precursor, which is negative where it binds", "eV": {"r²SCAN+rVV10": -0.56, "HSE06-D3(BJ)": -0.63, "optB88-vdW": -0.77, "rev-vdW-DF2": -0.51, "ωB97M-V": -0.62}, "agreement": "The slab's 5 methods with dispersion agree on the sign, and span 0.26 eV, or 46% of r²SCAN+rVV10's value."}, "held_by": "no bond or hydrogen bond, going by distances", "shortest_distances_Å": {"its H to an inhibitor's H": 2.02}, "height_of_its_Ru_above_the_undisturbed_layer's_highest_heavy_atom_Å": 0.9, "bader_charge_of_the_bound_molecule_e": 0.0}, "reactions": [{"sort": "loss of its CO to the gas", "equation": "Ru(tmm)(CO)₃ → Ru(tmm)(CO)₂* + CO"}, {"sort": "addition of the face's N–H to its tmm ligand and its Ru", "equation": "N–H* + Ru(tmm)(CO)₃ → N–Ru(CO)₃(tmm·H)*"}, {"sort": "an attack at a lone pair of the inhibitor's O", "equation": "[C₄H₇O₂]* + Ru(tmm)(CO)₃ → [C₄H₇O₂]Ru(tmm)(CO)₂* + CO"}], "not_searched": ["The clean face's reaction Ru(tmm)(CO)₃ → RuC₇H₆O₃(NH₂)*, with what it took from the face in brackets wasn't searched here."], "rates": {"celsius": [150, 250, 350], "gas_pressure_Pa": 10, "log10_collisions_with_a_site_per_second": [4.2, 4.2, 4.1], "the_whole_molecule": {"vibrations": "estimated", "entropy_of_adsorption_J_per_mol_K_at_250_C_and_1_bar": -184, "desorption": {"log10_rate_constant_per_second": {"r²SCAN+rVV10": [12.2, "at once", "at once"], "rev-vdW-DF2": [12.8, "at once", "at once"], "optB88-vdW": [9.7, 11.2, 12.2], "HSE06-D3(BJ)": [11.4, 12.6, "at once"], "ωB97M-V": [11.5, 12.7, "at once"], "spread": [3.1, null, null]}}, "log10_share_of_sites_taken_if_it_did_not_react": {"r²SCAN+rVV10": [-8.0, -9.1, -9.8], "rev-vdW-DF2": [-8.6, -9.6, -10.2], "optB88-vdW": [-5.5, -7.0, -8.1], "HSE06-D3(BJ)": [-7.1, -8.4, -9.2], "ωB97M-V": [-7.3, -8.5, -9.3], "spread": [3.1, 2.6, 2.1]}}, "reactions": [{"equation": "Ru(tmm)(CO)₃ → Ru(tmm)(CO)₂* + CO"}, {"equation": "N–H* + Ru(tmm)(CO)₃ → N–Ru(CO)₃(tmm·H)*"}, {"equation": "[C₄H₇O₂]* + Ru(tmm)(CO)₃ → [C₄H₇O₂]Ru(tmm)(CO)₂* + CO, where the inhibitor's group is in square brackets", "vibrations": "estimated", "over_its_transition_state_from_the_bound_molecule": {"log10_prefactor_per_second_at_250_C": 12.6, "arrhenius_activation_energy_eV_at_250_C": {"r²SCAN+rVV10": 2.25, "rev-vdW-DF2": 2.37, "optB88-vdW": 2.24, "HSE06-D3(BJ)": 2.42, "ωB97M-V": 2.03}, "log10_rate_constant_per_second": {"r²SCAN+rVV10": [-14.2, -9.1, -5.6], "rev-vdW-DF2": [-15.7, -10.3, -6.6], "optB88-vdW": [-14.1, -9.0, -5.5], "HSE06-D3(BJ)": [-16.3, -10.8, -7.0], "ωB97M-V": [-11.6, -7.0, -3.8], "spread": [4.7, 3.8, 3.2]}}, "log10_reverse_rate_constant_per_second": {"r²SCAN+rVV10": [12.1, 12.2, 12.3], "rev-vdW-DF2": [12.5, 12.5, 12.6], "optB88-vdW": [12.7, 12.7, 12.7], "HSE06-D3(BJ)": [12.0, 12.2, 12.3], "ωB97M-V": [11.5, 11.7, 11.9], "spread": [1.2, 1.0, 0.8]}, "log10_chance_that_a_colliding_molecule_reacts_before_it_leaves": {"r²SCAN+rVV10": [-26.4, -22.4, -19.6], "rev-vdW-DF2": [-28.5, -24.0, -20.9], "optB88-vdW": [-23.8, -20.2, -17.7], "HSE06-D3(BJ)": [-27.6, -23.3, -20.4], "ωB97M-V": [-23.1, -19.6, -17.3], "spread": [5.4, 4.4, 3.6]}, "log10_rate_per_site_per_second_if_it_were_the_only_reaction": {"r²SCAN+rVV10": [-22.2, -18.2, -15.4], "rev-vdW-DF2": [-24.3, -19.8, -16.8], "optB88-vdW": [-19.6, -16.0, -13.6], "HSE06-D3(BJ)": [-23.4, -19.2, -16.2], "ωB97M-V": [-18.9, -15.5, -13.1], "spread": [5.4, 4.3, 3.7]}}]}}, "on_the_layer_with_one_molecule_missing": {"the_layer_alone": {"room_above_the_roomiest_site_Å": 3.4, "gap_eV": {"r²SCAN+rVV10": 4.01, "HSE06-D3(BJ)": 4.99}, "band_edges_from_the_vacuum_eV": {"r²SCAN+rVV10": {"highest_filled": -5.32, "lowest_empty": -1.31}, "HSE06-D3(BJ)": {"highest_filled": -5.96, "lowest_empty": -0.97}}, "dipole_e_Å": -0.01}, "binding": {"value": {"quantity": "adsorption energy of the whole precursor, which is negative where it binds", "eV": {"r²SCAN+rVV10": -0.6, "HSE06-D3(BJ)": -0.61, "optB88-vdW": -0.77, "rev-vdW-DF2": -0.54, "ωB97M-V": -0.66}, "agreement": "The slab's 5 methods with dispersion agree on the sign, and span 0.23 eV, or 38% of r²SCAN+rVV10's value."}, "held_by": "no bond or hydrogen bond, going by distances", "shortest_distances_Å": {"its H to an inhibitor's O": 2.49}, "height_of_its_Ru_above_the_undisturbed_layer's_highest_heavy_atom_Å": 1.0, "bader_charge_of_the_bound_molecule_e": 0.0}, "reactions": [{"sort": "loss of its CO to the gas", "equation": "Ru(tmm)(CO)₃ → Ru(tmm)(CO)₂* + CO", "outcome": "DFT converged a saddle, which in the learned potential leads from the whole precursor to the products. On the way in between the inhibitors, the potential found no hump that lay above both its own top of the reaction and a level 1.1 eV under the gas.", "values": [{"quantity": "energy of the saddle, from the layer and the gas apart", "eV": {"r²SCAN+rVV10": 1.58, "HSE06-D3(BJ)": 1.67, "optB88-vdW": 1.34, "rev-vdW-DF2": 1.73, "ωB97M-V": 1.36}, "agreement": "The slab's 5 methods with dispersion agree on the sign, and span 0.39 eV, or 25% of r²SCAN+rVV10's value."}, {"quantity": "barrier, from the bound precursor to the saddle", "eV": {"r²SCAN+rVV10": 2.18, "HSE06-D3(BJ)": 2.28, "optB88-vdW": 2.11, "rev-vdW-DF2": 2.27, "ωB97M-V": 2.02}, "agreement": "The slab's 5 methods with dispersion span 0.26 eV, or 12% of r²SCAN+rVV10's value."}, {"quantity": "that top less the same reaction's on the clean face, each from its own reactants apart, in its own cell and at its own best site, which needn't be the same one", "eV": {"r²SCAN+rVV10": 0.66, "HSE06-D3(BJ)": 0.83, "optB88-vdW": 0.63, "rev-vdW-DF2": 0.74, "ωB97M-V": 0.51}, "agreement": "The slab's 5 methods with dispersion agree on the sign, and span 0.32 eV, or 48% of r²SCAN+rVV10's value."}, {"quantity": "reaction energy with all the products on the surface, from the layer and the gas apart", "eV": {"r²SCAN+rVV10": 0.89, "HSE06-D3(BJ)": 0.88, "optB88-vdW": 0.69, "rev-vdW-DF2": 1.02, "ωB97M-V": 0.53}, "agreement": "The slab's 5 methods with dispersion agree on the sign, and span 0.49 eV, or 55% of r²SCAN+rVV10's value."}, {"quantity": "reaction energy with its last product in the gas, from the layer and the gas apart", "eV": {"r²SCAN+rVV10": 0.98, "HSE06-D3(BJ)": 0.99, "optB88-vdW": 0.81, "rev-vdW-DF2": 1.1, "ωB97M-V": 0.63}, "agreement": "The slab's 5 methods with dispersion agree on the sign, and span 0.47 eV, or 48% of r²SCAN+rVV10's value."}], "states": [{"state": "the reaction's top", "energy_eV": 1.58, "lengths_Å": {"Ru146–N72": 2.86, "Ru146–C157": 2.82}, "height_of_its_Ru_above_the_undisturbed_layer's_highest_heavy_atom_Å": -1.7, "bonded_neighbours_Å": {"N72": "H90 1.01, Si69 1.76, Si59 1.77", "Ru146": "C159 1.87, C161 1.88, C148 2.06, C150 2.13, C149 2.25, C147 2.27", "C157": "O158 1.13"}, "bader_charges_e": {"N72": -1.92, "Ru146": 0.86, "C157": 1.12}, "gap_eV": {"r²SCAN+rVV10": 2.66, "HSE06-D3(BJ)": 3.63}, "dipole_e_Å": 0.02}, {"state": "the products on the surface", "energy_eV": 0.89, "lengths_Å": {"Ru146–N72": 2.26, "Ru146–C157": 5.55}, "height_of_its_Ru_above_the_undisturbed_layer's_highest_heavy_atom_Å": -2.4, "bonded_neighbours_Å": {"N72": "H90 1.02, Si69 1.80, Si59 1.80, Ru146 2.26", "C157": "O158 1.13"}, "bader_charges_e": {"N72": -1.86, "Ru146": 0.9, "C157": 1.21}, "gap_eV": {"r²SCAN+rVV10": 3.71, "HSE06-D3(BJ)": 4.73}, "dipole_e_Å": -0.1}, {"state": "the surface without what leaves", "energy_eV": 0.98, "lengths_Å": {"Ru146–N72": 2.26}, "height_of_its_Ru_above_the_undisturbed_layer's_highest_heavy_atom_Å": -2.4, "bonded_neighbours_Å": {"N72": "H90 1.02, Si69 1.80, Si59 1.81, Ru146 2.26"}, "bader_charges_e": {"N72": -1.86, "Ru146": 0.9}, "gap_eV": {"r²SCAN+rVV10": 3.89, "HSE06-D3(BJ)": 4.74}, "dipole_e_Å": -0.1}]}, {"sort": "addition of the face's N–H to its tmm ligand and its Ru", "equation": "N–H* + Ru(tmm)(CO)₃ → N–Ru(CO)₃(tmm·H)*", "outcome": "Its products lie above any top that was found, so it rises to them.", "values": [{"quantity": "reaction energy with all the products on the surface, from the layer and the gas apart", "eV": {"r²SCAN+rVV10": 1.3, "HSE06-D3(BJ)": 1.54, "optB88-vdW": 1.21, "rev-vdW-DF2": 1.57, "ωB97M-V": 1.08}, "agreement": "The slab's 5 methods with dispersion agree on the sign, and span 0.49 eV, or 38% of r²SCAN+rVV10's value."}], "states": [{"state": "the products on the surface", "energy_eV": 1.3, "lengths_Å": {"H90–C147": 1.08, "Ru146–N72": 2.19, "N72–H90": 2.4, "Ru146–C147": 3.22}, "height_of_its_Ru_above_the_undisturbed_layer's_highest_heavy_atom_Å": -2.3, "bonded_neighbours_Å": {"N72": "Si69 1.73, Si59 1.75, Ru146 2.19", "H90": "C147 1.08", "Ru146": "C161 1.87, C157 1.91, C159 1.95, C149 2.20, C148 2.25, C150 2.34, N72 2.19", "C147": "H90 1.08, H152 1.08, H151 1.09, C148 1.49"}, "bader_charges_e": {"N72": -2.1, "H90": 0.08, "Ru146": 1.04, "C147": 0.04}, "gap_eV": {"r²SCAN+rVV10": 2.32, "HSE06-D3(BJ)": 3.35}, "dipole_e_Å": 0.34}]}, {"sort": "an attack at a lone pair of the inhibitor's O", "equation": "[C₄H₇O₂]* + Ru(tmm)(CO)₃ → [C₄H₇O₂]Ru(tmm)(CO)₂* + CO"}], "not_searched": ["The clean face's reaction Ru(tmm)(CO)₃ → RuC₇H₆O₃(NH₂)*, with what it took from the face in brackets wasn't searched here."], "rates": {"celsius": [150, 250, 350], "gas_pressure_Pa": 10, "log10_collisions_with_a_site_per_second": [4.2, 4.2, 4.1], "the_whole_molecule": {"vibrations": "estimated", "entropy_of_adsorption_J_per_mol_K_at_250_C_and_1_bar": -184, "desorption": {"log10_prefactor_per_second_at_250_C": 17.6, "arrhenius_activation_energy_eV_at_250_C": {"r²SCAN+rVV10": 0.49, "optB88-vdW": 0.66, "HSE06-D3(BJ)": 0.5, "ωB97M-V": 0.54}, "log10_rate_constant_per_second": {"r²SCAN+rVV10": [11.7, 12.8, "at once"], "rev-vdW-DF2": [12.4, "at once", "at once"], "optB88-vdW": [9.7, 11.2, 12.2], "HSE06-D3(BJ)": [11.6, 12.8, "at once"], "ωB97M-V": [11.0, 12.3, "at once"], "spread": [2.7, null, null]}}, "log10_share_of_sites_taken_if_it_did_not_react": {"r²SCAN+rVV10": [-7.5, -8.7, -9.4], "rev-vdW-DF2": [-8.2, -9.3, -10.0], "optB88-vdW": [-5.4, -7.0, -8.1], "HSE06-D3(BJ)": [-7.4, -8.6, -9.4], "ωB97M-V": [-6.8, -8.1, -9.0], "spread": [2.8, 2.3, 1.9]}}, "reactions": [{"equation": "Ru(tmm)(CO)₃ → Ru(tmm)(CO)₂* + CO", "vibrations": "estimated", "over_its_transition_state_from_the_bound_molecule": {"log10_prefactor_per_second_at_250_C": 11.9, "log10_rate_constant_per_second": {"r²SCAN+rVV10": [-13.8, -8.9, -5.6], "rev-vdW-DF2": [-14.8, -9.7, -6.2], "optB88-vdW": [-13.0, -8.2, -5.0], "HSE06-D3(BJ)": [-15.0, -9.9, -6.4], "ωB97M-V": [-11.9, -7.3, -4.2], "spread": [3.1, 2.6, 2.2]}}, "log10_rate_per_site_per_second_if_it_were_the_only_reaction": {"r²SCAN+rVV10": [-21.3, -17.6, -15.0], "rev-vdW-DF2": [-23.0, -19.0, -16.2], "optB88-vdW": [-18.4, -15.2, -13.0], "HSE06-D3(BJ)": [-22.4, -18.4, -15.7], "ωB97M-V": [-18.7, -15.5, -13.2], "spread": [4.6, 3.8, 3.2]}}, {"equation": "N–H* + Ru(tmm)(CO)₃ → N–Ru(CO)₃(tmm·H)*", "note": "Its energy rises all the way to its products, with no transition state. By r²SCAN+rVV10 at 150 °C its product mostly falls back, so its rate rests on the assumed further step, and would be higher if that is quicker.", "vibrations": "estimated", "log10_rate_per_site_per_second_if_it_were_the_only_reaction": {"r²SCAN+rVV10": [-31.7, -28.6, -26.5], "rev-vdW-DF2": [-35.0, -31.2, -28.6], "optB88-vdW": [-30.6, -27.7, -25.7], "HSE06-D3(BJ)": [-34.5, -30.9, -28.4], "ωB97M-V": [-29.1, -26.5, -24.7], "spread": [5.9, 4.7, 3.9]}}, {"equation": "[C₄H₇O₂]* + Ru(tmm)(CO)₃ → [C₄H₇O₂]Ru(tmm)(CO)₂* + CO, where the inhibitor's group is in square brackets", "vibrations": "estimated", "over_its_transition_state_from_the_bound_molecule": {"log10_prefactor_per_second_at_250_C": 12.5, "arrhenius_activation_energy_eV_at_250_C": {"r²SCAN+rVV10": 2.15, "rev-vdW-DF2": 2.18, "optB88-vdW": 2.04, "HSE06-D3(BJ)": 2.22, "ωB97M-V": 1.98}, "log10_rate_constant_per_second": {"r²SCAN+rVV10": [-13.2, -8.3, -5.0], "rev-vdW-DF2": [-13.5, -8.5, -5.2], "optB88-vdW": [-11.8, -7.2, -4.0], "HSE06-D3(BJ)": [-13.9, -8.9, -5.5], "ωB97M-V": [-11.1, -6.6, -3.5], "spread": [2.8, 2.3, 2.0]}}, "log10_reverse_rate_constant_per_second": {"r²SCAN+rVV10": [9.5, 10.1, 10.6], "rev-vdW-DF2": [10.1, 10.6, 11.0], "optB88-vdW": [9.9, 10.5, 10.9], "HSE06-D3(BJ)": [9.7, 10.3, 10.7], "ωB97M-V": [8.2, 9.1, 9.7], "spread": [1.9, 1.5, 1.3]}, "desorption_of_its_by_product": "at once", "log10_chance_that_a_colliding_molecule_reacts_before_it_leaves": {"r²SCAN+rVV10": [-24.9, -21.1, -18.5], "rev-vdW-DF2": [-25.9, -22.0, -19.3], "optB88-vdW": [-21.5, -18.4, -16.2], "HSE06-D3(BJ)": [-25.5, -21.7, -19.0], "ωB97M-V": [-22.1, -18.9, -16.7], "spread": [4.4, 3.6, 3.1]}, "log10_rate_per_site_per_second_if_it_were_the_only_reaction": {"r²SCAN+rVV10": [-20.7, -16.9, -14.4], "rev-vdW-DF2": [-21.7, -17.8, -15.1], "optB88-vdW": [-17.3, -14.2, -12.1], "HSE06-D3(BJ)": [-21.3, -17.5, -14.8], "ωB97M-V": [-17.9, -14.7, -12.5], "spread": [4.4, 3.6, 3.0]}}]}}, "run_times": ["annealing of the layer with the learned potential PET-MAD and D3(BJ), 2 runs (145 to 155 atoms): 853 to 1,160 s each on 16 vCPUs (AMD EPYC, Intel Xeon).", "search for the precursor's poses on the layer with the learned potential PET-MAD and D3(BJ), 2 runs (162 to 172 atoms): 933 to 1,134 s each on 16 vCPUs (AMD EPYC).", "search for the precursor's reaction in the layer with the learned potential PET-MAD and D3(BJ), 6 runs (162 to 172 atoms): 2,761 to 6,136 s each on 16 vCPUs (AMD EPYC).", "r²SCAN+rVV10 relaxation of a molecule in the DFT code, with the learned potential PET-MAD choosing the steps, 2 runs (2 to 17 atoms): 14 to 42 s each on 8 vCPUs (AMD EPYC).", "r²SCAN+rVV10 single point of a molecule in the DFT code, with a search for lower electronic states, 2 runs (2 to 17 atoms): 18 to 45 s each on 8 vCPUs (AMD EPYC).", "r²SCAN+rVV10 relaxation, with the learned potential PET-MAD choosing the steps, 26 runs (145 to 172 atoms): 23 to 207 s each on 16 vCPUs (AMD EPYC, Intel Xeon).", "anneals by molecular dynamics, and relaxations with a learned potential, and not DFT, 9 runs (162 to 172 atoms): 136 to 252 s each on one shared H100.", "r²SCAN+rVV10 single point, with a search for lower electronic states, 18 runs (145 to 172 atoms): 51 to 249 s each on 16 vCPUs (AMD EPYC, Intel Xeon).", "r²SCAN+rVV10 held relaxation, with the learned potential PET-MAD choosing the steps (172 atoms): 43 s on 16 vCPUs (AMD EPYC).", "r²SCAN+rVV10 search for a saddle in the DFT code, with the learned potential PET-MAD choosing the steps, 10 runs (162 to 172 atoms): 153 to 838 s each on 16 vCPUs (AMD EPYC, Intel Xeon).", "rev-vdW-DF2 single point, with a search for lower electronic states, 2 runs (145 to 155 atoms): 55 to 61 s each on 16 vCPUs (Intel Xeon).", "optB88-vdW single point, with a search for lower electronic states, 2 runs (145 to 155 atoms): 44 to 63 s each on 16 vCPUs (AMD EPYC).", "HSE06-D3(BJ) single point, with a search for lower electronic states, 2 runs (145 to 155 atoms): 194 to 369 s each on 16 vCPUs (Intel Xeon).", "ωB97M-V single point, with a search for lower electronic states, 2 runs (145 to 155 atoms): 481 to 564 s each on 16 vCPUs (AMD EPYC).", "rev-vdW-DF2 single point of a molecule in the DFT code, with a search for lower electronic states, 2 runs (2 to 17 atoms): 12 to 36 s each on 8 vCPUs (AMD EPYC).", "optB88-vdW single point of a molecule in the DFT code, with a search for lower electronic states, 2 runs (2 to 17 atoms): 10 to 38 s each on 8 vCPUs (AMD EPYC).", "HSE06-D3(BJ) single point of a molecule in the DFT code, with a search for lower electronic states (17 atoms): 16 s on one H200.", "ωB97M-V single point of a molecule in the DFT code, with a search for lower electronic states (17 atoms): 24 s on one H200.", "HSE06-D3(BJ) single point of a molecule in the DFT code, with a search for lower electronic states (2 atoms): 11 s on 8 vCPUs (AMD EPYC).", "ωB97M-V single point of a molecule in the DFT code, with a search for lower electronic states (2 atoms): 28 s on 8 vCPUs (AMD EPYC).", "rev-vdW-DF2 single points on 7 structures in the DFT code, with a search for lower electronic states (172 atoms): 319 s on 16 vCPUs (AMD EPYC).", "optB88-vdW single points on 7 structures in the DFT code, with a search for lower electronic states (172 atoms): 455 s on 16 vCPUs (Intel Xeon).", "HSE06-D3(BJ) single points on 7 structures in the DFT code, with a search for lower electronic states (172 atoms): 1,432 s on 16 vCPUs (AMD EPYC).", "ωB97M-V single points on 7 structures in the DFT code, with a search for lower electronic states (172 atoms): 7,835 s on 16 vCPUs (Intel Xeon).", "rev-vdW-DF2 single points on 9 structures in the DFT code, with a search for lower electronic states (162 atoms): 735 s on 16 vCPUs (AMD EPYC).", "optB88-vdW single points on 9 structures in the DFT code, with a search for lower electronic states (162 atoms): 372 s on 16 vCPUs (AMD EPYC).", "HSE06-D3(BJ) single points on 9 structures in the DFT code, with a search for lower electronic states (162 atoms): 1,563 s on 16 vCPUs (AMD EPYC).", "ωB97M-V single points on 9 structures in the DFT code, with a search for lower electronic states (162 atoms): 5,437 s on 16 vCPUs (AMD EPYC)."]}